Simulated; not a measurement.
{"formula": "MoRu7", "space_group": "P-6m2", "property": "Raman spectrum", "method": {"name": "harmonic modes at Γ, from force constants by perturbation theory in r²SCAN", "program": "The DFT code, with our own scripts for the modes and their symmetries", "known_error": "In our tests on 8 metals, half of 23 measured Raman lines were met within 2.1%, but three were 13 to 15% off."}, "notes": ["The lines' areas aren't calculated.", "The k-points can move a metal's low modes far: in our tests a denser mesh raised one by half in one metal, and made a large imaginary one real in another."], "caution": "Some of these results are doubtful; see the notes after them.", "values": {"lines_allowed_by_symmetry": 9, "strongest_line_cm-1": null, "strongest_line_percent_of_area": null, "strongest_line_efficiency_1e-9_per_cm_per_sr": null, "total_efficiency_1e-9_per_cm_per_sr": null, "lines": [{"frequency_cm-1": 129, "symmetry": "E′", "kinetic_energy_and_motion": "Ru 81%, Mo 19%"}, {"frequency_cm-1": 157, "symmetry": "E″", "kinetic_energy_and_motion": "Ru 100%"}, {"frequency_cm-1": 179, "symmetry": "E″", "kinetic_energy_and_motion": "Ru 100%"}, {"frequency_cm-1": 179, "symmetry": "E′", "kinetic_energy_and_motion": "Ru 99%"}, {"frequency_cm-1": 185, "symmetry": "E′", "kinetic_energy_and_motion": "Ru 83%, Mo 17%"}, {"frequency_cm-1": 205, "symmetry": "E′", "kinetic_energy_and_motion": "Mo 51%, Ru 49%"}, {"frequency_cm-1": 212, "symmetry": "A1′", "kinetic_energy_and_motion": "Ru 100%"}, {"frequency_cm-1": 220, "symmetry": "E′", "kinetic_energy_and_motion": "Ru 100%"}, {"frequency_cm-1": 227, "symmetry": "A1′", "kinetic_energy_and_motion": "Ru 100%"}], "optical_modes_by_where_symmetry_allows_them": {"Raman": "2A1′ + 2E″", "infrared": "3A2″", "Raman and infrared": "5E′", "neither Raman nor infrared": "2A2′"}}, "structure": {"cell": {"a": 5.436, "c": 4.293}, "sites": [["Mo", "1a", 0, 0, 0], ["Ru", "1d", "1/3", "2/3", 0.5], ["Ru", "3j", 0.497, 0.503, 0], ["Ru", "3k", 0.8311, 0.1689, 0.5]], "relaxed_in": "r²SCAN", "starting_structure": "an ordered model of a disordered alloy, made by putting other elements into a structure from the Materials Project or the Crystallography Open Database and relaxing it with the learned potential PET-OMat"}, "ground_state": {"method": "r²SCAN", "program": "dft", "energy_above_hull_meV_per_atom": 0, "magnetic_order": "none"}, "notes_on_the_results": {"notes": ["In r²SCAN the crystal has no gap, so any laser would be in resonance.", "A separate calculation of its harmonic spectrum, by frozen waves, found no imaginary mode at its own wavevectors."]}, "run_times": {"this_property": ["r²SCAN DFPT Γ-point phonons with their ground state (8 atoms, 972 k-points): 11 min on 16 vCPUs (AMD EPYC)."]}}